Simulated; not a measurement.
{"formula": "Cs2ZrCl6", "space_group": "Fm-3m", "property": "Seebeck coefficient against doping and temperature", "of": {"carriers": "electrons"}, "method": {"name": "Boltzmann equation at a constant relaxation time, on HSE06's bands with spin–orbit coupling, as our own script fitted them to its levels and r²SCAN's", "program": "The DFT code and BoltzTraP2 26.3.1", "known_error": "In our only tests with gaps over 1 eV in r²SCAN, on three oxides and TiCoSb, whose gaps reach 2.2 eV, it fell short of all 14 measured coefficients, typically by a third."}, "notes": ["BoltzTraP2 interpolated the bands from 33 k-points that symmetry leaves distinct, and misses further points near the edges by about 1 meV.", "Each mass is that of one parabolic band with as many electrons and the same conductivity or Seebeck coefficient.", "While one sign of carrier conducts, the coefficient depends on how the relaxation time changes with energy, and not on its length. The second set of values has scattering in proportion to the density of states, which in doped crystals missed measurements by more, nearly always falling short, and sometimes had the wrong sign.", "Doping only moves the Fermi level in the static crystal's bands, which is crude at 10²¹ per cm³. Phonon drag and polarons are left out, and whether the crystal can be so doped or so heated isn't calculated.", "The remaining notes are on the crystal's structure and ground state.", "The gap of a halide in r²SCAN+rVV10 is typically 25 to 35% too narrow, by our tests."], "caution": "Some of these results are doubtful; see the notes after them.", "structure": {"cell": {"a": 10.312}, "sites": [["Cs", "8c", 0.25, 0.25, 0.25], ["Zr", "4a", 0, 0, 0], ["Cl", "24e", 0.24, 0, 0]], "relaxed_in": "r²SCAN+rVV10", "starting_structure": "a measured one from the Crystallography Open Database"}, "values": {"net_doping_per_cm3": [1e+18, 1e+19, 1e+20, 1e+21], "seebeck_coefficient_microvolt_per_K": {"300 K": [-742, -544, -345, -147], "600 K": [-790, -592, -394, -194], "900 K": [-818, -619, -420, -221]}, "seebeck_coefficient_with_scattering_by_density_of_states_microvolt_per_K": {"300 K": [-723, -525, -327, -130], "600 K": [-773, -575, -376, -176], "900 K": [-804, -606, -407, -208]}, "conductivity_over_relaxation_time_1e18_per_ohm_m_s": {"300 K": [0.01, 0.1, 1.0, 9.6], "600 K": [0.0076, 0.076, 0.75, 6.9], "900 K": [0.0057, 0.057, 0.56, 5.2]}, "fermi_level_above_the_conduction_band_bottom_eV": {"300 K": [-0.17, -0.11, -0.05, 0.02], "600 K": [-0.39, -0.27, -0.15, -0.02], "900 K": [-0.62, -0.44, -0.27, -0.08]}, "conductivity_mass_in_electron_masses": {"300 K": [2.7, 2.7, 2.7, 2.9], "600 K": [3.7, 3.7, 3.8, 4.1], "900 K": [5.0, 5.0, 5.0, 5.4]}, "seebeck_mass_in_electron_masses": {"300 K": [6.9, 6.8, 6.8, 5.9], "600 K": [5.0, 5.0, 4.9, 4.5], "900 K": [4.1, 4.1, 4.1, 3.8]}, "highest_power_factor_over_relaxation_time_1e10_W_per_m_K2_s": {"300 K": 22, "600 K": 26, "900 K": 26}, "doping_at_that_power_factor_per_cm3": {"300 K": 7e+20, "600 K": 1e+21, "900 K": 1e+21}, "seebeck_coefficient_at_that_power_factor_microvolt_per_K": {"300 K": -180, "600 K": -194, "900 K": -221}, "gap_of_these_bands_eV": 4.92}, "ground_state": {"method": "r²SCAN+rVV10", "program": "dft", "energy_above_hull_meV_per_atom": 0, "magnetic_order": "none"}, "notes_on_the_results": {"notes": ["The bands are r²SCAN's, corrected by a fit to HSE06's own levels at 32 k-points. Near the edges the fit misses a point that is left out of it by about 2 meV, on average.", "The bands have a gap of 4.92 eV, against a gap of 4.03 eV in r²SCAN with spin–orbit coupling.", "Within 0.3 eV of their bottom, the conduction bands have minima at X (one valley), at Γ (one valley) and at Γ (one valley, 0.07 eV higher). Valleys with a barrier of under 15 meV between them count as one.", "The highest power factor is sought among the dopings of 10¹⁷ to 10²¹ per cm³ that give the coefficient the carriers' own sign, and leave the Fermi level within 0.5 eV of the gap. At 600 and 900 K it is still rising at one of those limits."]}, "run_times": {"this_property": ["r²SCAN single point, 2 runs (9 atoms): 5 s (4×4×4 k-mesh) and 6 s (5×5×5 k-mesh) on 4 vCPUs (AMD EPYC).", "r²SCAN single point with band energies, 2 runs (9 atoms, 4×4×4 k-mesh): 6 s (bands at 6 k-points) and 8 s (bands at 21 k-points) on 4 vCPUs (AMD EPYC).", "r²SCAN+SOC single point with band energies, 2 runs (9 atoms, 4×4×4 k-mesh): 9 s (bands at 10 k-points) and 16 s (bands at 43 k-points) on 16 vCPUs (AMD EPYC).", "r²SCAN+SOC single point with band energies, 2 runs (9 atoms, 4×4×4 k-mesh, bands at 4 k-points): 8 to 11 s each on 4 vCPUs (AMD EPYC).", "Gaussian-process model of a hybrid's correction to the bands, 3 runs: 1 s each on 4 vCPUs, summing to 3 s.", "HSE06+SOC single point with band energies, 2 runs (9 atoms, 3×3×3 k-mesh, light settings): 58 s (bands at 10 k-points) and 68 s (bands at 18 k-points) on 16 vCPUs (AMD EPYC).", "BoltzTraP2, band interpolation and Boltzmann transport (9 atoms, 12 bands, 33 irreducible k-points): 6 s on 4 vCPUs (AMD EPYC).", "BoltzTraP2, band interpolation and search for valleys (9 atoms, 12 bands, 33 irreducible k-points): 3 s on 4 vCPUs (AMD EPYC).", "Together these used 44 vCPU-minutes."]}}